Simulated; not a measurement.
{"formula": "La2Au6Ga", "space_group": "P-3m1", "property": "relaxed structure and formation energy", "method": {"name": "r²SCAN", "program": "dft", "known_error": "On alloys and other crystals with few anions or none in our tests, it missed measured formation enthalpies by 0.05 eV per atom and volumes by 1.5% on average. Its competing phases and elements may have used any of our builds. Put on one zero, their energies agreed within 0.13 meV per atom in nine of ten, but about one magnetic run in fifty ended in another state."}, "notes": ["A learned potential took the relaxation's first steps, and DFT finished it. No distortion of lower symmetry was looked for, except any that an order of spins or orbitals brings, so the crystal may be unstable against one.", "The values with spin–orbit coupling rest on a further run, with no atom moved. All the others leave it out.", "The hull is built from a list of measured and predicted phases of these elements, in the same method. Most of those were relaxed by a learned potential and then loosely by DFT, which in a few left the potential's cell as it was.", "In our tests the cohesive energies of 22 transition metals missed by 0.4 eV per atom on average, and a compound carries its elements' errors in proportion.", "The states at the Fermi level are averaged over about 0.1 eV.", "The formation energy is relative to double hcp La, fcc Au and α-Ga.", "Our list of phases has no other structure of this formula, so none was compared."], "values": {"formation_energy_eV_per_atom": -0.697, "energy_above_hull_meV_per_atom": 49, "cohesive_energy_eV_per_atom": 4.17, "band_gap_eV": 0.0, "states_at_fermi_level_per_eV_per_atom": 0.4, "unenhanced_sommerfeld_coefficient_mJ_per_K2_per_mol_of_atoms": 0.94, "density_g_per_cm3": 13.01, "volume_Å3_per_atom": 21.69, "magnetic_order": "none", "formation_energy_with_spin_orbit_eV_per_atom": -0.698, "band_gap_with_spin_orbit_eV": 0.0, "states_at_fermi_level_with_spin_orbit_per_eV_per_atom": 0.41, "dimensions_of_bonding": 3, "is_polar": false, "nearest_neighbours_Å": {"Au–Ga": 2.64, "La–Au": 3.19}, "neighbours": {"La": "12 Au (3 at 3.19, 6 at 3.27 and 3 at 3.35 Å)", "Au": "1 Ga at 2.64 Å, 4 Au (2 at 2.89 and 2 at 2.92 Å) and 4 La (1 at 3.19, 2 at 3.27 and 1 at 3.35 Å)", "Ga": "6 Au at 2.64 Å [octahedron, angles 81 to 99°]"}, "shortest_distances_of_other_pairs_Å": {"La–Ga": 3.78}, "lowest_mixture_of_other_formulas": [{"formula": "La14Au51", "space_group": "P-6", "share_of_atoms": 0.401, "formation_energy_eV_per_atom": -0.712, "structure_is_from": "the Materials Project"}, {"formula": "LaAu3", "space_group": "P2_1/m", "share_of_atoms": 0.321, "formation_energy_eV_per_atom": -0.774, "structure_is_from": "our own calculations"}, {"formula": "LaAu2Ga2", "space_group": "P4/nmm", "share_of_atoms": 0.278, "formation_energy_eV_per_atom": -0.76, "structure_is_from": "Alexandria"}], "energy_above_that_mixture_meV_per_atom": 49}, "structure": {"cell": {"a": 6.339, "c": 5.609}, "sites": [["La", "2d", "1/3", "2/3", 0.1715], ["Au", "6i", 0.18, 0.82, 0.6879], ["Ga", "1a", 0, 0, 0]], "relaxed_in": "r²SCAN", "before_relaxation": {"source": "a calculated one from the Alexandria database", "space_group": "P-3m1", "cell": {"a": 6.445, "c": 5.566}, "sites": [["La", "2d", "1/3", "2/3", 0.1772], ["Au", "6i", 0.1809, 0.8191, 0.6911], ["Ga", "1a", 0, 0, 0]]}}, "notes_on_the_results": {"notes": ["No lower state came from starting with parallel or opposed spins."]}, "run_times": {"relaxation_and_ground_state": ["The learned potential PET-MAD, first guess at the structure, which DFT may not use (9 atoms): 12 s on 4 vCPUs (AMD EPYC).", "r²SCAN single point, 8 runs (9 atoms): from 10 s (180 k-points, light settings) to 24 s (576 k-points) on 4 vCPUs (AMD EPYC), summing to 2.2 min.", "r²SCAN single point, 4 runs (18 atoms, spin-polarised, light settings): from 14 s to 28 s (both of those: 144 k-points) on 16 vCPUs (AMD EPYC), summing to 77 s.", "r²SCAN relaxation (9 atoms, 243 k-points, 6 steps): 12 s on 16 vCPUs (AMD EPYC).", "r²SCAN single point with band energies (9 atoms, 252 k-points, bands at 142 k-points): 13 s on 16 vCPUs (AMD EPYC).", "r²SCAN single point with density of states (9 atoms, 5×5×5 k-mesh, 10×10×10 k-mesh for the density of states): 25 s on 4 vCPUs (AMD EPYC).", "r²SCAN+SOC single point with density of states (9 atoms, 5×5×5 k-mesh, 10×10×10 k-mesh for the density of states): 24 s on 16 vCPUs (AMD EPYC).", "Together these used 45 vCPU-minutes."]}}